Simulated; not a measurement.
{"formula": "Tb2AuAl6Si4", "space_group": "R-3m", "property": "Mössbauer parameters", "of": {"nucleus": "197Au"}, "method": {"name": "r²SCAN", "program": "our DFT code", "known_error": "Those of linear gold(I) were 11 to 38% too small, and those of square-planar gold(III) up to 1.9 mm/s off, most of all where the measured one is near zero."}, "notes": ["Spin–orbit coupling is left out, which can move the gradients at and beside Au. In our tests it moved some heavy elements' by next to nothing, and Bi's in Bi₂Se₃ by over half.", "The line was fitted to shifts from −1.47 to +2.45 mm/s, so one outside that range may be further off.", "The remaining notes are on the crystal's structure and ground state.", "Tb is calculated as trivalent, with its 4f electrons held in the core, so their moment and levels are left out. Its PAW file is pslibrary's, regenerated with an added f projector that was set by agreement with VASP.", "The ground state's values with spin–orbit coupling are our DFT code's without it, plus the changes that VASP finds in r²SCAN, since our DFT code can't add it with our PAW files that hold 4f electrons in the core."], "structure": {"cell": {"a": 4.183, "c": 50.563}, "sites": [["Tb", "6c", 0, 0, 0.4343], ["Au", "3a", 0, 0, 0], ["Al", "6c", 0, 0, 0.0514], ["Al", "6c", 0, 0, 0.1852], ["Al", "6c", 0, 0, 0.3171], ["Si", "6c", 0, 0, 0.1354], ["Si", "6c", 0, 0, 0.2664]], "relaxed_in": "r²SCAN", "starting_structure": "a measured one from the Crystallography Open Database"}, "values": {"sites": {"Au": {"isomer_shift_mm_per_s": null, "quadrupole_splitting_mm_per_s": 0.85, "Vzz_1e21_V_per_m2": 7.97, "asymmetry": 0, "Vzz_axis": "along c (towards a neighbouring Al)"}}}, "ground_state": {"method": "r²SCAN", "program": "our DFT code", "energy_above_hull_meV_per_atom": 0, "magnetic_order_without_4f_moments": "none"}, "notes_on_the_results": {"notes": ["The parameters are for atoms at rest. Velocities are for the γ ray of 77.3 keV. The splitting has the sign of eQVzz, for the ground level's tabulated quadrupole moment Q of +547 mb (Stone, IAEA, INDC(NDS)-0833, 2021).", "At Au the isomer shift comes out as +5.79 mm/s.", "By Löwdin's projections in our DFT code, Au's d orbitals hold 9.47 electrons, and dxy + dx²−y² − (dxz + dyz)/2 − dz² is +0.01, with z along the axis of Vzz. These counts move charge from anions to cations, so they compare only between sites with like neighbours, and to about 0.03 electron. A positive imbalance makes Vzz more positive, but uneven p orbitals, which aren't counted, often outweigh it.", "The isomer shift is against a source in Pt, from the density at the nucleus by a straight line that is fitted to the measured shifts of 12 sites. It misses those by nearly a fifth of their range, so the shift isn't given as a value. Any hyperfine field from the 4f moments of Tb is left out."]}, "run_times": {"this_property": ["Our DFT code, r²SCAN single point with electric field gradients (13 atoms, 675 k-points): 20 s on 4 vCPUs (Intel Xeon).", "Our DFT code, r²SCAN single point with electric field gradients on a coarser k-mesh as a check (13 atoms, 361 k-points): 13 s on 4 vCPUs (Intel Xeon).", "Our DFT code, r²SCAN single point (13 atoms, 361 k-points): 18 s on 4 vCPUs (AMD EPYC).", "Together these used 3.4 vCPU-minutes."]}}